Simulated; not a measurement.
{"formula": "SrTiO3", "space_group": "Pm-3m", "property": "a dopant's or impurity's charge states, levels and formation energy", "of": {"defect": "interstitial Al"}, "series": ["Guests between the atoms in SrTiO3 (Pm-3m)", "Al between the atoms in different crystals"], "results": {"r²SCAN": {"method": {"name": "r²SCAN supercell at one k-point, searched from several starting structures in PBEsol, corrected for its size, and set against HSE06's band edges, with the energies of the states that are stable or nearly so from a larger supercell of 130 atoms", "program": "VASP 6.6.1 for the supercells and the alignment of the band edges, and our DFT code for the host's permittivities, gap in HSE06 and competing phases, with our own scripts for the search, the relaxations and the size correction", "known_error": "As it's run here, against 10 measured levels of interstitials (all in Si or Ge), this method was 0.08 eV off on average, or 7% of the gap (18% at worst), where guessing mid-gap is 27% off. Any that it didn't find in the gap (2) count as at its edge. That passed our mark. The tests of the method as it's run here weren't blind: the calculation, and our rules for which values count, were refined after results on those cases had been seen, though nothing was fitted to them. Formation energies were checked only for 8 interstitial 3d metals in Si, and were 0.43 eV (16%) from measured ones on average, and mostly too low.", "formation_energies": "They are VASP's, all lowered by 0.14 eV, which is our DFT code's difference from it on single points at a charge of +3, each with its own elements. That is because VASP's PAW files here are lighter."}, "values": {"host_band_gap_in_HSE06_eV": 3.33, "stable_charges": [3, 2, 1, 0], "further_charges_may_be_stable": true, "transition_levels": [{"charges": "+3/+2", "rests_on": "a hydrogen-like model with r²SCAN's band mass", "above_valence_band_eV": 3.32, "below_conduction_band_eV": 0.01, "kind": "shallow donor"}, {"charges": "+2/+1", "rests_on": "a hydrogen-like model with r²SCAN's band mass", "above_valence_band_eV": 3.33, "below_conduction_band_eV": 0.0, "kind": "shallow donor"}, {"charges": "+1/0", "rests_on": "a hydrogen-like model with r²SCAN's band mass", "above_valence_band_eV": 3.33, "below_conduction_band_eV": 0.0, "kind": "shallow donor"}], "formation_energy_with_fermi_level_at_valence_band_top_eV": {"+3": -5.71, "+2": -2.39, "+1": 0.94, "0": 4.27}, "formation_energy_with_fermi_level_in_mid_gap_eV": -0.71, "growth_for_these_energies": {"favours_the_defect": "most", "chemical_potentials_from_elements_at_0_K_eV": {"Al": -0.56}, "in_equilibrium_with": ["solid Ti₃Al₂O from Alexandria", "solid SrAl₂O₄ from the Materials Project", "solid Sr₄Ti₃O₁₀ from the Materials Project"]}}, "bader_charges": {"method": "Bader's partition of r²SCAN's density in our DFT code, on VASP's structures and spins, in units of e. They are usually much smaller than formal charges.", "by_the_cell's_charge": {"+3": {"guest": 2.53, "nearest_neighbours": [{"element": "O", "count": 4, "mean_charge": -1.48, "in_the_perfect_crystal": -1.32}]}}}, "second_code": {"method": "Our DFT code repeated the stable states in r²SCAN as single points on VASP's structures and spins, with its own PAW files and its own energies of the elements. It then searched each for a lower electronic state, with the spin free and the atoms held. The structures, the band edges, any change in a larger supercell and any hydrogen-like estimate are taken from the first calculation, so those aren't checked.", "formation_energy_from_the_elements_in_mid_gap": {"VASP_eV": -1.13, "dft_eV": -1.27, "difference_as_percent": -12.6}, "search_by_charge": {"+3": "It found no state more than 0.05 eV lower."}}}, "HSE06": {"method": {"name": "HSE06 supercell at one k-point, with the atoms relaxed from where r²SCAN left them after a search in PBEsol, and also from where the other hybrid did, and corrected for its size, with r²SCAN's changes of energy in a larger supercell of 130 atoms", "program": "Our DFT code, after the semilocal runs in VASP 6.6.1, with our own scripts for the search, the relaxations and the size correction", "known_error": "As it's run here, against 9 measured levels of interstitials (all in Si or Ge), this method was 0.13 eV off on average, or 12% of the gap (28% at worst), where guessing mid-gap is 26% off. Any that it didn't find in the gap (2) count as at its edge. That missed our pass mark, since it lacked over a fifth of the levels. It gave no value for 1 more. The tests of the method as it's run here weren't blind: the calculation, and our rules for which values count, were refined after results on those cases had been seen, though nothing was fitted to them."}, "values": {"host_band_gap_eV": 3.33, "stable_charges": [3, 2, 1, 0], "further_charges_may_be_stable": true, "transition_levels": [{"charges": "+3/+2", "rests_on": "a hydrogen-like model with r²SCAN's band mass", "above_valence_band_eV": 3.33, "below_conduction_band_eV": 0.0, "kind": "shallow donor"}, {"charges": "+2/+1", "rests_on": "a hydrogen-like model with r²SCAN's band mass", "above_valence_band_eV": 3.33, "below_conduction_band_eV": 0.0, "kind": "shallow donor"}, {"charges": "+1/0", "rests_on": "a hydrogen-like model with r²SCAN's band mass", "above_valence_band_eV": 3.33, "below_conduction_band_eV": 0.0, "kind": "shallow donor"}]}}, "DD-RSH-CAM": {"method": {"name": "DD-RSH-CAM supercell at one k-point, with the atoms relaxed from where r²SCAN left them after a search in PBEsol, and corrected for its size, with r²SCAN's changes of energy in a larger supercell of 130 atoms", "program": "Our DFT code, after the semilocal runs in VASP 6.6.1, with our own scripts for the search, the relaxations and the size correction", "known_error": "As it's run here, against 9 measured levels of interstitials (all in Si or Ge), this method was 0.23 eV off on average, or 20% of the gap (54% at worst), and mostly too high, where guessing mid-gap is 26% off. Any that it didn't find in the gap (2) count as at its edge. That missed our pass mark, since it lacked over a fifth of the levels. It gave no value for 1 more. The tests of the method as it's run here weren't blind: the calculation, and our rules for which values count, were refined after results on those cases had been seen, though nothing was fitted to them."}, "values": {"host_band_gap_eV": 4.27, "stable_charges": [3, 2, 1, 0], "further_charges_may_be_stable": true, "transition_levels": [{"charges": "+3/+2", "rests_on": "a hydrogen-like model with r²SCAN's band mass", "above_valence_band_eV": 4.27, "below_conduction_band_eV": 0.0, "kind": "shallow donor"}, {"charges": "+2/+1", "rests_on": "a hydrogen-like model with r²SCAN's band mass", "above_valence_band_eV": 4.27, "below_conduction_band_eV": 0.0, "kind": "shallow donor"}, {"charges": "+1/0", "rests_on": "a hydrogen-like model with r²SCAN's band mass", "above_valence_band_eV": 4.27, "below_conduction_band_eV": 0.0, "kind": "shallow donor"}]}}}, "agreement": "The functionals r²SCAN, HSE06 and DD-RSH-CAM agree that this defect can turn positive (a donor level), and that it is stable at a charge of +3, +2, +1 and 0. A level counts here however deep it is, and needn't dope the crystal. Further charges may be stable in each. Of the levels that can be compared, (+3/+2) differs most: r²SCAN, HSE06 and DD-RSH-CAM make it shallow by the same hydrogen-like model, and differ by under 1% of the gap. These results aren't independent: the hybrids start from r²SCAN's structures and spins, or from each other's, and try no other charge, and r²SCAN takes HSE06's band edges.", "formation_energy_from_the_elements_in_mid_gap": {"about": "The guest comes from its element at 0 K, and any atom that it replaces returns to its own, so no compound limits their chemical potentials. The Fermi level is in the middle of HSE06's gap, and each method has its own lowest charge there. The elements have r²SCAN's structures and magnetic orders in each method, but for weak moments and moves worth under 0.05 eV, and any change that r²SCAN found in a larger supercell is added in each. Unless it's noted otherwise, the r²SCAN and rev-vdW-DF2 values are VASP's, shifted by our DFT code's difference from it on single points in r²SCAN. The HSE06 value comes from the same code and supercells as its levels, with no dispersion forces. The rev-vdW-DF2 value comes from single points in VASP on r²SCAN's structures and spins, at each charge within 0.5 eV of the lowest in r²SCAN. HSE06's and rev-vdW-DF2's formation energies haven't been checked against measurements.", "r²SCAN": {"program": "VASP, shifted towards our DFT code", "charge": 3, "energy_eV": -1.27}, "HSE06": {"program": "our DFT code", "charge": 3, "energy_eV": -1.47, "by_charge_with_fermi_level_at_valence_band_top_eV": {"+3": -6.46}}, "rev-vdW-DF2": {"program": "VASP, shifted towards our DFT code", "charge": 3, "energy_eV": -0.94}, "agreement": {"on_the_sign": "they agree", "spread_eV": 0.53, "spread_as_percent_of_the_mean_size": 43}}, "explaining_quantities": {"about": "These are for the first supercell, and the charges that came out stable, except those whose energy is only an estimate. Each functional relaxes from the last one's structure, and stops once it's predicted to gain under 8 meV more (16 in r²SCAN, after its first step), so distances may be a few hundredths of an Å off its own minimum, or still the last one's. One k-point can split bonds that should be equal, by as much as 6% for a soft centre in a narrow gap, and so a splitting of that size doesn't show a real distortion. A guest's move off its site may be false too. Orbitals are Kohn–Sham ones at the supercell's one k-point, which misses the band edges, and count from that functional's own valence-band top with no correction for the cell's charge, so they aren't transition levels. The nearest atoms needn't all be bonded.", "host_band_edges_on_r²SCAN's_structure_with_the_mean_potentials_aligned": {"r²SCAN": {"valence_band_top_eV": 0.0, "conduction_band_bottom_eV": 2.24}, "HSE06": {"valence_band_top_eV": -0.7, "conduction_band_bottom_eV": 2.63}}, "r²SCAN": {"moments_and_shares": "within VASP's atomic spheres", "by_charge": {"+3": {"nearest_atoms_Å": {"O": [1.77, 1.77, 1.77, 1.77]}, "largest_move_of_a_host_atom_Å": 0.58, "the_cell's_moment_μB": 0, "highest_filled_orbital": {"eV": -0.28, "percent_on_the_guest": 0}, "lowest_empty_orbital": {"eV": 2.56, "percent_on_the_guest": 0}}}}, "HSE06": {"moments_and_shares": "Hirshfeld's and Voronoi's, in our DFT code", "by_charge": {"+3": {"nearest_atoms_Å": {"O": [1.77, 1.77, 1.77, 1.77]}, "largest_move_of_a_host_atom_Å": 0.61, "the_cell's_moment_μB": 0, "highest_filled_orbital": {"eV": -0.26, "percent_on_the_guest": 0}, "lowest_empty_orbital": {"eV": 3.71, "percent_on_the_guest": 0}}}}, "DD-RSH-CAM": {"moments_and_shares": "Hirshfeld's and Voronoi's, in our DFT code", "by_charge": {"+3": {"nearest_atoms_Å": {"O": [1.76, 1.76, 1.76, 1.76]}, "largest_move_of_a_host_atom_Å": 0.61, "the_cell's_moment_μB": 0, "highest_filled_orbital": {"eV": -0.26, "percent_on_the_guest": 0}, "lowest_empty_orbital": {"eV": 4.64, "percent_on_the_guest": 0}}}}}, "structure": {"host": {"relaxed_in": "r²SCAN", "relaxed_by": "our DFT code", "cell": {"a": 3.907}, "sites": [["Sr", "1a", 0, 0, 0], ["Ti", "1b", 0.5, 0.5, 0.5], ["O", "3c", 0, 0.5, 0.5]], "starting_structure": "a measured one from the Crystallography Open Database"}, "defect_in_r²SCAN": {"supercell_vectors_Å": [[3.907, 7.813, 3.907], [3.907, 3.907, -7.813], [-3.907, 7.813, -3.907]], "the_16_nearest_atoms_from_the_guest_by_charge_Å": {"+3": [["O", -0.13, 0.0, 1.77], ["O", 0.13, 0.0, -1.77], ["O", -0.01, 1.77, -0.01], ["O", 0.0, -1.77, 0.0], ["Sr", 2.53, 0.02, 0.05], ["Sr", -2.53, -0.02, -0.04], ["Ti", 0.02, 2.02, 2.02], ["Ti", -0.02, -2.02, -2.02], ["Ti", 0.03, -2.02, 2.03], ["Ti", -0.02, 2.03, -2.03], ["O", 1.97, 1.83, 1.9], ["O", -1.97, -1.82, -1.91], ["O", 1.96, -1.84, 1.96], ["O", -1.98, 1.84, -1.96], ["O", -1.94, 2.03, 1.95], ["O", 1.94, -2.03, -1.95]]}}}, "notes": {"on all the methods": ["The perfect crystal gains by a distortion that a defect or a carrier set off in another calculation, so it is probably unstable at 0 K. These numbers count from the undistorted form, and a state whose cell has taken up that distortion comes out too low.", "Charges from +3 to +1 were calculated, in a supercell of 60 atoms whose images lie 9.6 Å apart. There, at one mean-value k-point, away from Γ, VASP relaxed 18 defect structures with PBEsol, and then, with r²SCAN, the best at each charge that the defect held. A relaxation stops, often at its first step in the second functional, once it is predicted to gain under 4 meV more in the first or 8 meV in the second (16 after its first step), and that gain is counted. One that runs out of steps may have up to 50 meV left. The size correction (after Kumagai and Oba) uses a static permittivity taken as over 200. In our DFT code's perturbation theory with r²SCAN a polar vibration is imaginary, at 91i cm⁻¹, so the crystal has no static permittivity of its own, and that vibration is taken as real and very soft. Of the structures in PBEsol, 12 began from random places, at a charge of +3. Where PBEsol left other forms near the best there, the lowest few were relaxed in r²SCAN too. That stage found no clearly lower state that is counted.", "No run was made at a charge of 0, so a deeper state there isn't ruled out. No run was made at a negative charge, since the search stops where PBEsol shows no level of the defect's own for more electrons, so such a state isn't ruled out.", "Only its likeliest places and some random ones were calculated, so a lower one may have been missed.", "A guest that takes a host atom's site, and leaves that atom between the others, can count as this defect too, but the search often misses such forms. The values aren't compared with those of the two as separate defects, which may cost less.", "Only the nearest neighbours are listed, so longer bonds may be left out.", "Every value leaves out spin–orbit coupling, which in r²SCAN narrows the host's gap by 0.02 eV (1%).", "The host was relaxed with its symmetry kept. On a coarser k-mesh that both codes took, VASP's gap with the supercell's PAW files differs from our DFT code's in HSE06 by −0.077 eV (−2.3%), and in DD-RSH-CAM by −0.089 eV (−2.1%). The conduction-band bottom is set by our DFT code's gap, so depths below it from VASP's cells would change by as much against VASP's own.", "DD-RSH-CAM's share of exact exchange comes from the electronic permittivity in r²SCAN, and wasn't made self-consistent. Fitted to the screening in the random-phase approximation on r²SCAN's bands, its inverse range is 1.43 Å⁻¹.", "The search can still miss a lower structure. In 91 settled defects of a random sample, twelve further random starting structures at each charge that they held lowered the least energy at some Fermi level by over 0.1 eV in 11, in r²SCAN's first supercell. The median of those falls was 0.4 eV (17% of the gap), and the largest 1.9 eV. Counting unstable charges too, 27 of 424 states fell by over 0.1 eV. This record's values include no such further random structures.", "To scale any error here, 0.1 eV is 3% of this crystal's gap in HSE06. The tests and other runs of ours that the methods' notes cite mostly used earlier builds of the programs."], "on r²SCAN": ["Aligned by the mean electrostatic potential, HSE06's valence-band top lies 0.70 eV below r²SCAN's, and its conduction-band bottom 0.39 eV above r²SCAN's, whose gap is 2.24 eV with the supercell's settings. Unless it is said below, a deep level stays put while those edges move, so its depth changes by that edge's shift.", "With r²SCAN, VASP also relaxed the states that are stable or nearly so in a larger supercell, of 130 atoms whose images lie 12.4 Å apart, and corrected them likewise. That changed their energies by +0.05 eV at +3. The results include those changes, while the structures are the first cell's. Any other charge takes the change of the nearest one that was repeated. Counting from the valence-band top, the first cell alone gave (+3/+2) shallow, under 0.01 eV from the conduction-band bottom by a hydrogen-like model; (+2/+1) shallow, under 0.01 eV from the conduction-band bottom by a hydrogen-like model; (+1/0) shallow, under 0.01 eV from the conduction-band bottom by a hydrogen-like model.", "The level (+3/+2) is shallow: no deeper state of its electron was found by a search that began in PBEsol, and a hydrogen-like model with a calculated band mass of 0.89 free-electron masses binds it by under 0.01 eV. The level (+2/+1) is shallow: no deeper state of its electron was found by a search that began in PBEsol, and a hydrogen-like model with a calculated band mass of 0.89 free-electron masses binds it by under 0.01 eV. The level (+1/0) is shallow: no supercell had that charge, and a hydrogen-like model with a calculated band mass of 0.89 free-electron masses binds it by under 0.01 eV.", "At a charge of +3, it has 4 O at 1.77 Å.", "From its element at 0 K, whatever else that would form, it costs 0.56 eV less.", "O₂ is taken as no richer than at 1000 K and 1 bar, and all else is at 0 K. With the Fermi level less than 1.90 eV above the valence-band top its energy is below zero, so it would form until it had pushed the Fermi level back.", "In such a compound of Ti, HSE06's gap may be too wide as well as too narrow, and the levels' depths err with it. The edges' error also passes into the formation energies of charged states, and of those with a shallow or localised carrier.", "The chemical potentials rest on energies at 0 K in r²SCAN, by our DFT code, of the elements, the host and any competing phases, each relaxed within its symmetry and searched for lower magnetic states in small cells. Those phases were picked from lists of known and predicted crystals by earlier calculations and learned potentials' estimates, so one may have been missed. Unmeasured cells that seem to be only the host with a little of the guest weren't counted.", "The potentials depend on a compound of which our lists have no measured structure. If it isn't really so stable, the defect would usually cost less."], "on HSE06": ["Our DFT code then relaxed the perfect cell and three of the defect's structures in HSE06, on the same lattice. The perfect cell's atoms hardly moved. The valence-band top is the perfect cell's highest level, moved by HSE06's step from its k-point to the true top, and the gap of 3.3 eV is HSE06's by our DFT code.", "At each structure's end our DFT code searched for a lower electronic state, with the net spin free. The atoms were held in that search, so it can miss a state that is lower only once they have moved. For the states that count it found none more than 0.03 eV lower.", "At a charge of +2 the defect was also relaxed from the structure and spin that it has in DD-RSH-CAM, which gave no clearly lower state that it holds tightly.", "With r²SCAN, VASP also relaxed the states that are stable or nearly so in a larger supercell, of 130 atoms whose images lie 12.4 Å apart, and corrected them likewise. That changed their energies by +0.05 eV at +3. HSE06 wasn't run in that cell, and its energies at those charges are given the same changes. Any other charge takes the change of the nearest one that was repeated.", "As the Fermi level rises through the gap, the defect's charge goes from +3 to +2, then +1, then 0. (+3/+2) is shallow: no deeper state of its electron was found, and a hydrogen-like model with a calculated band mass of 0.89 free-electron masses binds it by under 0.01 eV. (+2/+1) is shallow: no deeper state of its electron was found, and a hydrogen-like model with a calculated band mass of 0.89 free-electron masses binds it by under 0.01 eV. (+1/0) is shallow: no supercell had that charge, and a hydrogen-like model with a calculated band mass of 0.89 free-electron masses binds it by under 0.01 eV. No negative state was found to be stable in the gap.", "Counting from the valence-band top, the study from r²SCAN's energies, in the same gap, has (+3/+2) shallow, under 0.01 eV from the conduction-band bottom by a hydrogen-like model; (+2/+1) shallow, under 0.01 eV from the conduction-band bottom by a hydrogen-like model; (+1/0) shallow, under 0.01 eV from the conduction-band bottom by a hydrogen-like model.", "At a charge of +3, it has 4 O at 1.77 Å.", "In HSE06 some of the charge is in a band at a charge of +2, so that state is left out.", "The defect's own relaxation in HSE06 gained 0.05 eV at +3.", "These further numbers aren't settled. A state at a charge of +2 isn't counted, since some of the charge is in a band. If it is counted, then by HSE06's own states, at +3 and +2, (+3/+2) lies 0.51 eV inside the conduction band. The energy of so spread an electron depends on the cell. At its one k-point, the perfect crystal's lowest empty level lies 0.43 eV above the conduction-band bottom, and the electron gains up to 0.18 eV by exchange with itself.", "A shallow level's depth isn't the hybrid's own, since the model takes the mass and permittivity that the study in r²SCAN used. In such a compound of Ti, HSE06's gap may be too wide as well as too narrow, and the levels' depths err with it."], "on DD-RSH-CAM": ["Our DFT code then relaxed the perfect cell and two of the defect's structures in DD-RSH-CAM, on the same lattice. The perfect cell's atoms hardly moved. The valence-band top is the perfect cell's highest level, moved by DD-RSH-CAM's step from its k-point to the true top, and the gap of 4.3 eV is DD-RSH-CAM's by our DFT code. DD-RSH-CAM's share of exact exchange falls from 100% at short range to 18% at long range, which is the inverse of the crystal's electronic permittivity, and is half way between at 0.3 Å. Where a band edge is made of d levels whose shell isn't full, DD-RSH-CAM's gap can be far too wide: by 1 to 3 eV in the monoxides from MnO to NiO (Liu et al., 2020, J. Phys.: Condens. Matter 32, 015502). In our tests it is 0.7 eV too wide in TiO₂, whose shell is empty, and in LiCoO₂, whose cobalt has no moment, it is 6.5 eV where HSE06 gives 4.2.", "At each structure's end our DFT code searched for a lower electronic state, with the net spin free. The atoms were held in that search, so it can miss a state that is lower only once they have moved. For the states that count it found none more than 0.03 eV lower.", "With r²SCAN, VASP also relaxed the states that are stable or nearly so in a larger supercell, of 130 atoms whose images lie 12.4 Å apart, and corrected them likewise. That changed their energies by +0.05 eV at +3. DD-RSH-CAM wasn't run in that cell, and its energies at those charges are given the same changes. Any other charge takes the change of the nearest one that was repeated.", "As the Fermi level rises through the gap, the defect's charge goes from +3 to +2, then +1, then 0. (+3/+2) is shallow: no deeper state of its electron was found, and a hydrogen-like model with a calculated band mass of 0.89 free-electron masses binds it by under 0.01 eV. (+2/+1) is shallow: no deeper state of its electron was found, and a hydrogen-like model with a calculated band mass of 0.89 free-electron masses binds it by under 0.01 eV. (+1/0) is shallow: no supercell had that charge, and a hydrogen-like model with a calculated band mass of 0.89 free-electron masses binds it by under 0.01 eV. No negative state was found to be stable in the gap.", "Counting from the valence-band top, the study from r²SCAN's energies, in HSE06's gap of 3.3 eV, has (+3/+2) shallow, under 0.01 eV from the conduction-band bottom by a hydrogen-like model; (+2/+1) shallow, under 0.01 eV from the conduction-band bottom by a hydrogen-like model; (+1/0) shallow, under 0.01 eV from the conduction-band bottom by a hydrogen-like model.", "At a charge of +3, it has 4 O at 1.76 Å.", "The defect's own relaxation in DD-RSH-CAM gained 0.11 eV at +3 and 0.43 eV at +2.", "A shallow level's depth isn't the hybrid's own, since the model takes the mass and permittivity that the study in r²SCAN used."]}, "run_times": ["HSE06 single point, with a search for lower states, in our DFT code (60 atoms): 207 s on 8 vCPUs (AMD EPYC).", "HSE06 relaxation, with a search for lower states, in our DFT code, 4 runs (60 to 61 atoms): 83 to 1,893 s each on 8 vCPUs (AMD EPYC, Intel Xeon).", "HSE06 band edges of the host in our DFT code (5 atoms): 6 s on 16 vCPUs (AMD EPYC).", "DD-RSH-CAM single point, with a search for lower states, in our DFT code (60 atoms): 386 s on 8 vCPUs (AMD EPYC).", "DD-RSH-CAM relaxation, with a search for lower states, in our DFT code, 4 runs (60 to 61 atoms): 120 to 7,186 s each on 8 vCPUs (AMD EPYC, Intel Xeon).", "DD-RSH-CAM band edges of the host in our DFT code (5 atoms): 7 s on 16 vCPUs (AMD EPYC).", "HSE06 single point of a reference in our DFT code (1 atoms): 11 s on 8 vCPUs (AMD EPYC).", "r²SCAN single point, with a search for lower states, in our DFT code, 2 runs (60 to 61 atoms): 43 to 89 s each on 8 vCPUs (AMD EPYC, Intel Xeon).", "r²SCAN single point of a reference in our DFT code (1 atoms): 3 s on 8 vCPUs (AMD EPYC)."]}